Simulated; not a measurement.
{"formula": "C12H14O5S", "space_group": "P-1", "property": "refractive index and optical absorption", "method": {"name": "r²SCAN+rVV10 by independent particles, moved to HSE06's gap, without excitons, local fields, phonons or spin–orbit coupling", "program": "dft", "known_error": "In our tests on three crystals of molecules or rare-gas atoms the refractive index was 6 to 9% too high, partly because their relaxed cells are denser than the measured ones."}, "notes": ["The onsets rest on HSE06's gap, which is too narrow in such crystals, and leave out excitons, which lower a real edge and so take back much of that error, or reverse it. In our two tests, that gap lay 0.3 and 0.4 eV above the measured edge of absorption.", "Coordinates of k are in the reciprocal axes of the conventional cell.", "The remaining notes are on the crystal's structure and ground state.", "In a crystal of molecules, the gap in r²SCAN+rVV10 was typically 35 to 45% narrower than by G₀W₀ in our tests."], "values": {"refractive_index_at_long_wavelengths": 1.63, "electronic_permittivity": 2.66, "refractive_index_at_589_nm": 1.65, "refractive_index_at_589_nm_by_polarisation": {"at 34° from b": 1.6, "at 11° from a": 1.66, "at 34° from c": 1.68}, "birefringence_at_long_wavelengths": 0.07, "birefringence_at_589_nm": 0.075, "abbe_number": 62, "onset_of_direct_absorption_at_1_per_μm_eV": 6.15, "onset_above_band_gap_eV": 0.17, "onset_of_direct_absorption_at_10_per_μm_eV": 6.41, "direct_absorption_at_589_nm_per_μm": 0, "efficiency_of_an_ideal_solar_cell_0.5_μm_thick_by_direct_absorption_percent": 0.0}, "structure": {"cell": {"a": 5.754, "b": 8.79, "c": 12.142, "alpha": 94.97, "beta": 104.48, "gamma": 104.49}, "sites": [["C", "2i", 0.0253, 0.3988, 0.1106], ["C", "2i", 0.0284, 0.3249, 0.2233], ["C", "2i", 0.2012, 0.2168, 0.9809], ["C", "2i", 0.2405, 0.5489, 0.1805], ["C", "2i", 0.2253, 0.3183, 0.0881], ["C", "2i", 0.23, 0.9206, 0.3727], ["C", "2i", 0.243, 0.4751, 0.2935], ["C", "2i", 0.2297, 0.2436, 0.2027], ["C", "2i", 0.2542, 0.5613, 0.4058], ["C", "2i", 0.4008, 0.0805, 0.8768], ["C", "2i", 0.442, 0.467, 0.1599], ["C", "2i", 0.4439, 0.3925, 0.2723], ["H", "2i", 0.1342, 0.7311, 0.7493], ["H", "2i", 0.1425, 0.6016, 0.9551], ["H", "2i", 0.1215, 0.8937, 0.2823], ["H", "2i", 0.2422, 0.671, 0.171], ["H", "2i", 0.248, 0.0418, 0.41], ["H", "2i", 0.225, 0.1199, 0.2065], ["H", "2i", 0.2411, 0.4831, 0.4706], ["H", "2i", 0.2778, 0.966, 0.881], ["H", "2i", 0.3273, 0.1197, 0.7957], ["H", "2i", 0.4147, 0.9029, 0.3835], ["H", "2i", 0.3899, 0.6111, 0.6629], ["H", "2i", 0.424, 0.6605, 0.4385], ["H", "2i", 0.4095, 0.926, 0.1137], ["H", "2i", 0.3922, 0.4772, 0.8655], ["O", "2i", 0.0029, 0.1513, 0.9086], ["O", "2i", 0.0326, 0.6216, 0.387], ["O", "2i", 0.1857, 0.1925, 0.5733], ["O", "2i", 0.2146, 0.8158, 0.5669], ["O", "2i", 0.4193, 0.1958, 0.9732], ["S", "2i", 0.0658, 0.7946, 0.4494]], "relaxed_in": "r²SCAN+rVV10", "starting_structure": "a measured one from the Crystallography Open Database"}, "ground_state": {"method": "r²SCAN+rVV10", "program": "dft", "energy_above_hull_meV_per_atom": 373, "magnetic_order": "none"}, "notes_on_the_results": {"notes": ["Every transition is moved up by 1.21 eV, which makes the least direct gap 6.06 eV, as in HSE06. The band gap in HSE06 is 5.99 eV, and without phonons nothing is absorbed between the two.", "The transition across r²SCAN+rVV10's least direct gap, at a point near k = (−0.06, 0.45, 0.37), is weak: its Kane energy 2|p|²/m is 0.03 eV, as a mean over polarisations. The first transition at that point whose mean Kane energy is 1 eV or more lies 1.90 eV higher.", "Some polarisation reaches 1 per μm at 6.07 eV, and at 6.32 eV all of them do, a spread of 0.25 eV. The first polarisation lies at 32° from c and the last at 7° from b, 58° apart. In between, the strongest absorption falls back to 1.9 per μm, at 6.24 eV.", "Up to 13 eV, the mean ε₂, smoothed by 0.1 eV, has peaks of 0.85 at 6.9 eV, 0.97 at 7.7 eV and 3.9 at 12.3 eV."]}, "run_times": {"this_property": ["HSE06 single point with band energies (64 atoms, 12 k-points, bands at 5 k-points): 17 s on 32 vCPUs (AMD EPYC).", "r²SCAN+rVV10 single point with independent-particle optics (64 atoms, 32 k-points, 243 bands, k·p interpolation between the k-points): 68 s on 16 vCPUs (Intel Xeon).", "r²SCAN+rVV10 single point with independent-particle optics (64 atoms, 32 k-points, 1 k-point for the optics, 100 empty bands): 24 s on 16 vCPUs (Intel Xeon).", "Together these used 34 vCPU-minutes."]}}